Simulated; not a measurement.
{"formula": "CaBiO3", "space_group": "R3", "property": "large polarons", "method": {"name": "r²SCAN, by Fröhlich's model and Feynman's solution of it, from the band masses, the Born charges and the vibrations at Γ", "program": "dft", "known_error": "In our tests on six simple semiconductors and halides, the electrons' coupling lay within 20% of the value that follows from measurements in five (listed by Devreese, arXiv:cond-mat/0004497) and was half of it in CuCl (whose measured phonon we took from memory), and holes, edges of d or f bands and compounds of Pb, Bi or Po weren't tested."}, "notes": ["Spin–orbit coupling is left out. Where an edge is made of the levels of Bi, other than s levels, it can change that carrier's mass severalfold, and the other values change with the mass.", "Masses are in electron masses, at the polar phonons' energy from each band edge, and α is the Fröhlich coupling. The model leaves out short-range forces, which can trap a carrier whatever its α.", "Here k is in the reciprocal vectors of the cell that is given.", "The remaining notes are on the crystal's structure and ground state.", "The gap in r²SCAN is typically 20 to 30% too narrow, by our tests."], "structure": {"cell": {"a": 5.881, "c": 14.836}, "sites": [["Ca", "3a", 0, 0, 0], ["Ca", "3a", 0, 0, 0.2218], ["Bi", "3a", 0, 0, 0.5028], ["Bi", "3a", 0, 0, 0.7159], ["O", "9b", 0.0677, 0.3403, 0.7813], ["O", "9b", 0.0711, 0.6801, 0.2821]], "relaxed_in": "r²SCAN", "starting_structure": "a calculated one from the Open Quantum Materials Database"}, "values": {"electron_frohlich_coupling": null, "electron_polaron_binding_meV": null, "electron_polaron_mass_m_e": null, "hole_frohlich_coupling": 4.38, "hole_polaron_binding_meV": 260, "hole_polaron_mass_m_e": 9.2, "mean_longitudinal_polar_phonon_meV": 56}, "ground_state": {"method": "r²SCAN", "program": "dft", "energy_above_hull_meV_per_atom": 0, "magnetic_order": "none"}, "notes_on_the_results": {"notes": ["ε∞ is 4.71 and ε₀ is 18.1, and 1/ε∞ − 1/ε₀, as a mean over directions, is 0.157. The longitudinal polar modes that screen most lie between 36 and 74 meV.", "Electrons, at the zone-boundary point k = (0, 0.5, 1): the conductivity mass is 6.9, and α uses ⟨√m⟩² = 6.3. Summed over the polar modes, α is 6.30, and with a mean phonon of 56 meV the length √(ħ/2mω) is 3.3 Å. The polaron is bound by 398 meV, and its mass is 83. With the band's anisotropy, the coupling adds to the polaron's mass, to first order, as α = 7.92 would in a round band. By direction and band, the masses run from about 2.4 to 16 or more, so one mass stands for them only roughly. The polaron's binding and mass are unsure, since so strongly coupled a carrier may well trap itself and hop, which a large polaron's model doesn't describe. Many carriers would lie further from the edge than the band was followed, so the conductivity mass and the polaron's mass are rough. None of these numbers for the electrons counts as a value, since in r²SCAN another valley at a point near k = (0.25, −0.19, 0.1), or a flat stretch of the band, lies within 0.05 eV of their edge, and the model leaves that out.", "Holes, at a point near k = (0.1, 0.14, 1.48): the conductivity mass is 2.5, and α uses ⟨√m⟩² = 3.0. Summed over the polar modes, α is 4.38, and with a mean phonon of 56 meV the length √(ħ/2mω) is 4.8 Å. The polaron is bound by 260 meV, and its mass is 9.2. With the band's anisotropy, the coupling adds to the polaron's mass, to first order, as α = 5.21 would in a round band. By direction and band, the masses run from about 1.6 to 7.6 or more, so one mass stands for them only roughly. So heavy a carrier, with so short a length, may really be a small polaron, which this model doesn't describe. The band is no ellipsoid, and by a rough estimate its warping could change the polaron's mass by a tenth to a fifth.", "Each band within 0.12 eV of an edge is calculated out to 0.4 Å⁻¹ from it, and interpolated smoothly between the calculated directions. The conductivity mass is from the carriers' mean squared speed in those bands, by Boltzmann's weights. Their kT is set to two fifths of the phonons' energy, so that a parabolic band's current would be carried at that energy.", "For the coupling and the range of masses, a band is taken as a parabola in each direction, which understates α and the polaron's mass where it flattens further out. Where it doesn't reach the phonons' energy, the parabola is fitted where it comes nearest to that, and is rough. In the coupling, a split-off band counts by its Boltzmann factor at 300 K, or is left out if it's over 0.04 eV away and flat in some direction. A polaron's mass is the conductivity mass times the factor that Feynman's whole solution gives for the ellipsoid that best fits its band."]}, "run_times": {"this_property": ["r²SCAN DFPT Γ-point phonons, permittivity and Born charges with their ground state (10 atoms, 100 k-points, further k-points of its own for the field's response): 48 s on 16 vCPUs (AMD EPYC).", "r²SCAN single point with band energies, 2 runs (10 atoms, 4×4×4 k-mesh): 15 s (bands at 189 k-points) and 17 s (bands at 393 k-points) on 16 vCPUs (AMD EPYC).", "r²SCAN single point with band energies, 4 runs (10 atoms, 4×4×4 k-mesh): from 8 s (bands at 1 k-point) to 11 s (bands at 15 k-points) on 4 vCPUs (AMD EPYC), summing to 40 s.", "Together these used 24 vCPU-minutes."]}}